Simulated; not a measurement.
{"material": "amorphous GaNdO₃ on Si", "family": "amorphous insulators on silicon, germanium and other cubic channels", "design": {"channel": "Si", "host": "Nd", "guest": "Ga", "share": 0.5, "nitrogen": 0}, "what": "one periodic stack of amorphous GaNdO₃ and Si(001), with two interfaces", "formula": "Ga23Nd23O85Si88", "method": "A stack is periodic, with two abrupt interfaces on Si(001), and has no native oxide, interlayer, hydrogen or fixed charge. The insulator has just enough extra anions to take the electrons of the faces' cut bonds. The insulator was melted and quenched between the faces by the learned potential PET-MAD, with every mass set to 25 u, under restraints that keep the channel whole, its back bonds free of anions, the anions apart and the film unpolarised. Then r²SCAN relaxed it for up to about eight steps at one k-point, with the channel's inner planes held, and lined up the two sides by the potentials at their atoms. The insulator's edges are medians over 6 cells of the glass alone, which PET-MAD quenched and r²SCAN relaxed. They are from PBE0 with 1/ε∞ of exact exchange, in one snapshot of PET-MAD's zero-point and 300 K vibrations. The channel's edges are HSE06's at r²SCAN's lattice, with the valence edge raised as spin–orbit coupling raises r²SCAN's. The code is our DFT code, but for the channel's lattice and spin–orbit shift and the glass's ε∞, which are VASP's.", "check_against_measurements": {"summary": "This method failed its check, against internal photoemission from one group on 12 channels and photoemission from seven groups on silicon. Between channels, a change in the insulator's conduction edge over the channel's valence edge was 0.68 eV off (root mean square), where 0.5 was allowed and predicting no change gives 0.70. A change of insulator was 0.69 eV off for electrons, against 0.64, and 0.87 for holes, against 0.92. Without silica, both were about twice as far off as predicting no change. Against internal photoemission, the conduction edges of insulators other than silica lay 0.5 eV too low on silicon, on average, and 0.5 eV too high on germanium. Barriers for holes were 0.7 eV too high on average, and Al₂O₃'s and HfO₂'s on silicon 0.9 to 2.3 eV too high. Nine of the alloy channels weren't compared, SiGe among them. The channel's gap, which the barrier for electrons subtracts, is unchecked, as are the density, the permittivity and the bonds.", "properties": {}}, "known_limit": "Where our DFT code holds a lanthanide's 4f shell in the core, it uses pslibrary's PAW files with an added f projector. That projector was set by agreement with VASP, so a repeat in VASP isn't wholly independent.", "caveats": ["The potential feels no long-range field, and it sets where the ions near the interface end up, and so the interface's dipole. Melting eight pairs again in r²SCAN moved their mean barriers by up to 0.7 eV, and the standard errors leave that out.", "A stack has a gap if r²SCAN gives it over 0.3 eV at its one k-point. The others are averaged in, and the mean is unsound if they are the majority.", "The learned potential treated Nd as La. DFT has Nd with its 4f shell in the core, so the edges leave out any 4f levels.", "By our own rule, a cell is partly crystallised if its cations' strongest Bragg peak is over half a perfect crystal's. Glassy ones have 0.15 to 0.4 of it, and some lie between.", "The hybrid's gaps of these glasses can miss those of real films by about 2 eV either way. Silica's is 9.9 eV against a measured 8.9 (Afanas'ev and Stesmans, 2000)."], "this_stack": {"electron_barrier_ev": 0.85, "hole_barrier_ev": 3.194, "r2scan_gap_at_one_k_point_ev": 1.092}, "mean_of_all_stacks": {"electron_barrier_ev": 1.195, "hole_barrier_ev": 2.85, "percent_with_a_gap": 80.0}, "partly_crystallised": false, "strongest_bragg_peak_of_the_cations": 0.211, "mean_atom_of_the_channel_faces": {"bonds_to_insulator_anions": 2.0, "bonds_to_insulator_cations": 0.0, "bonds_along_the_face": 0.0, "share_with_under_four_bonds": 0.0}, "largest_force_left_ev_angstrom": 0.039, "quench_ps": 14.1, "structure_from_learned_potential": {"lattice_angstrom": [[10.88, 0.0, 0.0], [0.0, 10.88, 0.0], [0.0, 0.0, 32.699]], "sites_fractional": [["Si", 0.9792, 0.9741, 0.4159], ["Si", 0.2695, 0.2662, 0.4164], ["Si", 0.0329, 0.5067, 0.4197], ["Si", 0.2234, 0.7305, 0.4201], ["Si", 0.5223, 0.0103, 0.4173], ["Si", 0.7228, 0.2228, 0.4126], ["Si", 0.482, 0.4667, 0.4146], ["Si", 0.7762, 0.7641, 0.4171], ["Si", 0.131, 0.3733, 0.3737], ["Si", 0.3748, 0.1171, 0.3764], ["Si", 0.1224, 0.8682, 0.3749], ["Si", 0.3752, 0.6258, 0.3786], ["Si", 0.6215, 0.367, 0.3715], ["Si", 0.8754, 0.1202, 0.3748], ["Si", 0.6297, 0.8692, 0.3755], ["Si", 0.8809, 0.6143, 0.3785], ["Si", 0.9999, 0.2495, 0.3336], ["Si", 0.2477, 0.9968, 0.334], ["Si", 0.9966, 0.744, 0.3335], ["Si", 0.2534, 0.502, 0.3332], ["Si", 0.4938, 0.2433, 0.3319], ["Si", 0.749, 0.998, 0.3327], ["Si", 0.4994, 0.7482, 0.3345], ["Si", 0.7511, 0.4996, 0.3341], ["Si", 0.125, 0.125, 0.2911], ["Si", 0.375, 0.375, 0.2911], ["Si", 0.125, 0.625, 0.2911], ["Si", 0.375, 0.875, 0.2911], ["Si", 0.625, 0.125, 0.2911], ["Si", 0.875, 0.375, 0.2911], ["Si", 0.625, 0.625, 0.2911], ["Si", 0.875, 0.875, 0.2911], ["Si", 0.0, 0.0, 0.2495], ["Si", 0.25, 0.25, 0.2495], ["Si", 0.0, 0.5, 0.2495], ["Si", 0.25, 0.75, 0.2495], ["Si", 0.5, 0.0, 0.2495], ["Si", 0.75, 0.25, 0.2495], ["Si", 0.5, 0.5, 0.2495], ["Si", 0.75, 0.75, 0.2495], ["Si", 0.125, 0.375, 0.2079], ["Si", 0.375, 0.125, 0.2079], ["Si", 0.125, 0.875, 0.2079], ["Si", 0.375, 0.625, 0.2079], ["Si", 0.625, 0.375, 0.2079], ["Si", 0.875, 0.125, 0.2079], ["Si", 0.625, 0.875, 0.2079], ["Si", 0.875, 0.625, 0.2079], ["Si", 0.0, 0.25, 0.1664], ["Si", 0.25, 0.0, 0.1664], ["Si", 0.0, 0.75, 0.1664], ["Si", 0.25, 0.5, 0.1664], ["Si", 0.5, 0.25, 0.1664], ["Si", 0.75, 0.0, 0.1664], ["Si", 0.5, 0.75, 0.1664], ["Si", 0.75, 0.5, 0.1664], ["Si", 0.125, 0.125, 0.1248], ["Si", 0.375, 0.375, 0.1248], ["Si", 0.125, 0.625, 0.1248], ["Si", 0.375, 0.875, 0.1248], ["Si", 0.625, 0.125, 0.1248], ["Si", 0.875, 0.375, 0.1248], ["Si", 0.625, 0.625, 0.1248], ["Si", 0.875, 0.875, 0.1248], ["Si", 0.0025, 0.9988, 0.0813], ["Si", 0.2489, 0.2504, 0.0838], ["Si", 0.999, 0.5006, 0.0835], ["Si", 0.2472, 0.752, 0.0808], ["Si", 0.4991, 0.0028, 0.0836], ["Si", 0.7497, 0.2501, 0.0807], ["Si", 0.5001, 0.5017, 0.0828], ["Si", 0.7466, 0.7536, 0.0848], ["Si", 0.1247, 0.3773, 0.0425], ["Si", 0.3727, 0.1238, 0.0423], ["Si", 0.1242, 0.8736, 0.0358], ["Si", 0.3774, 0.629, 0.0403], ["Si", 0.6203, 0.3752, 0.0393], ["Si", 0.8773, 0.1243, 0.0388], ["Si", 0.6299, 0.8856, 0.0431], ["Si", 0.8686, 0.6251, 0.0447], ["Si", 0.0224, 0.2358, 0.9997], ["Si", 0.2384, 0.0248, 0.9959], ["Si", 0.9667, 0.7597, 0.0004], ["Si", 0.271, 0.4795, 0.0022], ["Si", 0.4737, 0.2652, 0.9998], ["Si", 0.7707, 0.981, 0.9972], ["Si", 0.5206, 0.7504, 0.0025], ["Si", 0.726, 0.5277, 0.0015], ["O", 0.5277, 0.3771, 0.8331], ["Nd", 0.8601, 0.7964, 0.6531], ["Ga", 0.3845, 0.8959, 0.5747], ["O", 0.272, 0.7918, 0.4621], ["Ga", 0.7783, 0.6502, 0.5102], ["Ga", 0.5009, 0.5397, 0.8152], ["O", 0.4707, 0.1415, 0.7915], ["O", 0.5978, 0.6504, 0.8428], ["O", 0.5218, 0.0634, 0.6818], ["Ga", 0.3115, 0.7693, 0.8437], ["Nd", 0.8457, 0.1408, 0.9011], ["O", 0.4279, 0.895, 0.8479], ["O", 0.9583, 0.6576, 0.8746], ["O", 0.6322, 0.6802, 0.5363], ["O", 0.1516, 0.8113, 0.8308], ["O", 0.4201, 0.439, 0.6024], ["O", 0.1097, 0.077, 0.791], ["O", 0.8759, 0.8715, 0.4289], ["O", 0.7641, 0.503, 0.9539], ["Nd", 0.6403, 0.6803, 0.9171], ["Ga", 0.0795, 0.6383, 0.7058], ["O", 0.1134, 0.5085, 0.6721], ["Nd", 0.3946, 0.3101, 0.7335], ["Ga", 0.6006, 0.9955, 0.6358], ["O", 0.507, 0.8074, 0.9566], ["O", 0.2928, 0.3391, 0.6717], ["O", 0.8018, 0.16, 0.7273], ["O", 0.3839, 0.1814, 0.8799], ["Nd", 0.7027, 0.1959, 0.7948], ["O", 0.0806, 0.229, 0.8636], ["Nd", 0.6012, 0.3467, 0.9037], ["O", 0.0431, 0.0499, 0.6802], ["O", 0.3696, 0.8802, 0.7653], ["O", 0.932, 0.6957, 0.5198], ["Ga", 0.4069, 0.2497, 0.8305], ["O", 0.3743, 0.0402, 0.5471], ["Nd", 0.5213, 0.6318, 0.5952], ["O", 0.9893, 0.2855, 0.9539], ["O", 0.3303, 0.637, 0.649], ["O", 0.5226, 0.212, 0.9567], ["Ga", 0.792, 0.5075, 0.6311], ["O", 0.9623, 0.8552, 0.5962], ["O", 0.2438, 0.4345, 0.8858], ["Nd", 0.4176, 0.7141, 0.7253], ["Ga", 0.167, 0.2035, 0.6771], ["O", 0.6353, 0.9301, 0.7915], ["O", 0.3411, 0.6055, 0.8227], ["Ga", 0.7363, 0.8388, 0.7521], ["O", 0.0001, 0.6832, 0.9597], ["O", 0.5486, 0.5019, 0.4588], ["O", 0.2183, 0.5342, 0.9597], ["O", 0.0066, 0.4273, 0.4597], ["O", 0.2829, 0.7158, 0.8975], ["O", 0.2772, 0.122, 0.7166], ["O", 0.6982, 0.3895, 0.6063], ["Nd", 0.7267, 0.5182, 0.7397], ["Nd", 0.2495, 0.0143, 0.4873], ["O", 0.4865, 0.5325, 0.9171], ["Ga", 0.2719, 0.4696, 0.6339], ["O", 0.6445, 0.151, 0.8746], ["O", 0.9306, 0.5343, 0.6015], ["O", 0.0368, 0.0341, 0.4566], ["O", 0.0178, 0.9975, 0.8897], ["Ga", 0.0229, 0.3885, 0.5923], ["Ga", 0.3217, 0.5603, 0.9151], ["O", 0.7048, 0.6458, 0.639], ["O", 0.8098, 0.3509, 0.89], ["O", 0.7734, 0.4779, 0.5133], ["Ga", 0.8869, 0.044, 0.7011], ["Nd", 0.0002, 0.2354, 0.4873], ["O", 0.3115, 0.8781, 0.6837], ["O", 0.0339, 0.2791, 0.6367], ["O", 0.8792, 0.1296, 0.8262], ["Ga", 0.6586, 0.393, 0.4822], ["O", 0.6253, 0.6404, 0.9937], ["Nd", 0.2098, 0.2222, 0.9164], ["O", 0.3763, 0.3677, 0.4279], ["Ga", 0.0007, 0.3882, 0.6819], ["Ga", 0.4658, 0.9711, 0.7984], ["O", 0.1685, 0.4692, 0.5861], ["Ga", 0.2344, 0.7791, 0.6461], ["Nd", 0.0753, 0.0405, 0.5986], ["O", 0.8331, 0.4189, 0.6789], ["O", 0.2591, 0.1119, 0.634], ["Nd", 0.0118, 0.2937, 0.7891], ["O", 0.5929, 0.1425, 0.6074], ["O", 0.7681, 0.2895, 0.4549], ["O", 0.6153, 0.3017, 0.5285], ["O", 0.9203, 0.2988, 0.5565], ["O", 0.8694, 0.8693, 0.9851], ["O", 0.5098, 0.8699, 0.6139], ["O", 0.6779, 0.8646, 0.8835], ["Ga", 0.2337, 0.4698, 0.831], ["O", 0.2168, 0.216, 0.4599], ["O", 0.2256, 0.86, 0.5965], ["Nd", 0.0013, 0.6769, 0.8022], ["O", 0.1124, 0.1075, 0.5341], ["O", 0.767, 0.9982, 0.655], ["O", 0.0759, 0.4842, 0.8152], ["O", 0.6221, 0.1196, 0.4275], ["O", 0.0715, 0.2871, 0.7196], ["O", 0.2912, 0.3377, 0.8003], ["Nd", 0.6903, 0.2359, 0.6684], ["Nd", 0.1659, 0.9376, 0.7434], ["O", 0.1264, 0.6207, 0.4312], ["O", 0.6365, 0.742, 0.722], ["Nd", 0.0642, 0.6885, 0.5661], ["O", 0.7193, 0.0359, 0.9548], ["O", 0.1838, 0.7054, 0.7434], ["O", 0.9301, 0.611, 0.7306], ["O", 0.5979, 0.3313, 0.7202], ["O", 0.7928, 0.7476, 0.7968], ["O", 0.2934, 0.0114, 0.95], ["O", 0.8781, 0.8919, 0.7264], ["O", 0.3612, 0.3632, 0.9872], ["Nd", 0.4937, 0.7403, 0.4829], ["Ga", 0.0408, 0.0724, 0.8406], ["O", 0.0752, 0.7579, 0.6645], ["Nd", 0.0836, 0.8024, 0.9052], ["Nd", 0.9556, 0.4816, 0.914], ["Ga", 0.6713, 0.8046, 0.8321], ["O", 0.5006, 0.5349, 0.759], ["O", 0.4712, 0.9517, 0.4595], ["Nd", 0.4484, 0.2416, 0.5742], ["Nd", 0.517, 0.0111, 0.9129], ["Ga", 0.3583, 0.0393, 0.6741], ["O", 0.7152, 0.7142, 0.4596], ["Ga", 0.7597, 0.3587, 0.5553], ["O", 0.1318, 0.1338, 0.9876], ["O", 0.8099, 0.3781, 0.7837], ["O", 0.3978, 0.7514, 0.5452]]}, "structure_after_r2scan": {"lattice_angstrom": [[10.88, 0.0, 0.0], [0.0, 10.88, 0.0], [0.0, 0.0, 32.699]], "sites_fractional": [["Si", 0.9811, 0.9756, 0.4156], ["Si", 0.2726, 0.2661, 0.4168], ["Si", 0.0368, 0.5063, 0.4198], ["Si", 0.2253, 0.7317, 0.4201], ["Si", 0.5241, 0.0121, 0.4178], ["Si", 0.7251, 0.223, 0.4131], ["Si", 0.483, 0.4672, 0.4149], ["Si", 0.7763, 0.7688, 0.4174], ["Si", 0.1335, 0.3733, 0.374], ["Si", 0.3765, 0.1175, 0.3768], ["Si", 0.1232, 0.868, 0.3749], ["Si", 0.377, 0.6262, 0.3789], ["Si", 0.6228, 0.3675, 0.3719], ["Si", 0.8769, 0.1215, 0.3748], ["Si", 0.6303, 0.8715, 0.3755], ["Si", 0.8813, 0.6152, 0.38], ["Si", 0.0013, 0.2507, 0.3335], ["Si", 0.2484, 0.9972, 0.334], ["Si", 0.9963, 0.7436, 0.3337], ["Si", 0.2546, 0.5022, 0.3332], ["Si", 0.4947, 0.2439, 0.332], ["Si", 0.75, 0.9994, 0.3325], ["Si", 0.5003, 0.749, 0.3344], ["Si", 0.7522, 0.5008, 0.3344], ["Si", 0.125, 0.125, 0.2911], ["Si", 0.375, 0.375, 0.2911], ["Si", 0.125, 0.625, 0.2911], ["Si", 0.375, 0.875, 0.2911], ["Si", 0.625, 0.125, 0.2911], ["Si", 0.875, 0.375, 0.2911], ["Si", 0.625, 0.625, 0.2911], ["Si", 0.875, 0.875, 0.2911], ["Si", 0.0, 0.0, 0.2495], ["Si", 0.25, 0.25, 0.2495], ["Si", 0.0, 0.5, 0.2495], ["Si", 0.25, 0.75, 0.2495], ["Si", 0.5, 0.0, 0.2495], ["Si", 0.75, 0.25, 0.2495], ["Si", 0.5, 0.5, 0.2495], ["Si", 0.75, 0.75, 0.2495], ["Si", 0.125, 0.375, 0.2079], ["Si", 0.375, 0.125, 0.2079], ["Si", 0.125, 0.875, 0.2079], ["Si", 0.375, 0.625, 0.2079], ["Si", 0.625, 0.375, 0.2079], ["Si", 0.875, 0.125, 0.2079], ["Si", 0.625, 0.875, 0.2079], ["Si", 0.875, 0.625, 0.2079], ["Si", 0.0, 0.25, 0.1664], ["Si", 0.25, 0.0, 0.1664], ["Si", 0.0, 0.75, 0.1664], ["Si", 0.25, 0.5, 0.1664], ["Si", 0.5, 0.25, 0.1664], ["Si", 0.75, 0.0, 0.1664], ["Si", 0.5, 0.75, 0.1664], ["Si", 0.75, 0.5, 0.1664], ["Si", 0.125, 0.125, 0.1248], ["Si", 0.375, 0.375, 0.1248], ["Si", 0.125, 0.625, 0.1248], ["Si", 0.375, 0.875, 0.1248], ["Si", 0.625, 0.125, 0.1248], ["Si", 0.875, 0.375, 0.1248], ["Si", 0.625, 0.625, 0.1248], ["Si", 0.875, 0.875, 0.1248], ["Si", 0.002, 0.0003, 0.0802], ["Si", 0.2483, 0.2507, 0.0837], ["Si", 0.9972, 0.5019, 0.0832], ["Si", 0.2444, 0.754, 0.0807], ["Si", 0.498, 0.0044, 0.0836], ["Si", 0.7491, 0.2519, 0.0804], ["Si", 0.4986, 0.5035, 0.0825], ["Si", 0.7458, 0.7543, 0.0843], ["Si", 0.1231, 0.3775, 0.0424], ["Si", 0.3733, 0.1262, 0.0417], ["Si", 0.1248, 0.8765, 0.0337], ["Si", 0.3721, 0.6297, 0.0402], ["Si", 0.6204, 0.3787, 0.0385], ["Si", 0.8756, 0.1268, 0.0375], ["Si", 0.6289, 0.8887, 0.0429], ["Si", 0.868, 0.6272, 0.0432], ["Si", 0.0226, 0.2385, 0.9985], ["Si", 0.2404, 0.0317, 0.9938], ["Si", 0.9651, 0.7623, 0.9987], ["Si", 0.2686, 0.4773, 0.0015], ["Si", 0.4743, 0.2677, 0.9993], ["Si", 0.7686, 0.9828, 0.9958], ["Si", 0.5122, 0.7564, 0.0037], ["Si", 0.7185, 0.5368, 0.0003], ["O", 0.5305, 0.3751, 0.8309], ["Nd", 0.8608, 0.8087, 0.6565], ["Ga", 0.3825, 0.9101, 0.575], ["O", 0.275, 0.7977, 0.4616], ["Ga", 0.7788, 0.6603, 0.5109], ["Ga", 0.4899, 0.5384, 0.8152], ["O", 0.469, 0.1408, 0.7921], ["O", 0.5851, 0.6496, 0.8429], ["O", 0.5205, 0.0692, 0.683], ["Ga", 0.2987, 0.7729, 0.8434], ["Nd", 0.833, 0.1411, 0.899], ["O", 0.4104, 0.9033, 0.8499], ["O", 0.9621, 0.6395, 0.8703], ["O", 0.6309, 0.6847, 0.5368], ["O", 0.1389, 0.8109, 0.8284], ["O", 0.431, 0.4514, 0.6004], ["O", 0.0802, 0.0715, 0.7867], ["O", 0.8766, 0.8751, 0.4298], ["O", 0.7501, 0.5204, 0.9512], ["Nd", 0.608, 0.6777, 0.9179], ["Ga", 0.0652, 0.6394, 0.7044], ["O", 0.107, 0.5016, 0.6773], ["Nd", 0.3963, 0.3157, 0.7359], ["Ga", 0.5988, 0.0016, 0.637], ["O", 0.4926, 0.813, 0.9577], ["O", 0.3029, 0.3523, 0.6729], ["O", 0.7995, 0.1664, 0.7289], ["O", 0.3868, 0.2003, 0.8827], ["Nd", 0.6933, 0.2083, 0.7952], ["O", 0.082, 0.2125, 0.8612], ["Nd", 0.5892, 0.3435, 0.9023], ["O", 0.0302, 0.0204, 0.6818], ["O", 0.3611, 0.8783, 0.7669], ["O", 0.9303, 0.7061, 0.5228], ["Ga", 0.4058, 0.2496, 0.8309], ["O", 0.3773, 0.0557, 0.5477], ["Nd", 0.5248, 0.6521, 0.5953], ["O", 0.9914, 0.2915, 0.9526], ["O", 0.3355, 0.6432, 0.6513], ["O", 0.5262, 0.2144, 0.9564], ["Ga", 0.7905, 0.5131, 0.6318], ["O", 0.9556, 0.8691, 0.5989], ["O", 0.2124, 0.438, 0.8835], ["Nd", 0.4047, 0.7127, 0.7274], ["Ga", 0.1807, 0.2229, 0.6771], ["O", 0.6259, 0.9224, 0.7935], ["O", 0.3299, 0.6054, 0.8232], ["Ga", 0.7233, 0.83, 0.7543], ["O", 0.9934, 0.6854, 0.9572], ["O", 0.5517, 0.5048, 0.4588], ["O", 0.2083, 0.5263, 0.9592], ["O", 0.0122, 0.422, 0.459], ["O", 0.2653, 0.7177, 0.8969], ["O", 0.2769, 0.1301, 0.7179], ["O", 0.7075, 0.3874, 0.6066], ["Nd", 0.718, 0.5171, 0.7386], ["Nd", 0.2487, 0.0163, 0.4886], ["O", 0.4647, 0.5243, 0.9125], ["Ga", 0.2882, 0.4776, 0.6328], ["O", 0.6363, 0.1498, 0.8731], ["O", 0.9315, 0.5349, 0.6027], ["O", 0.0411, 0.0376, 0.4559], ["O", 0.9838, 0.9824, 0.8843], ["Ga", 0.0304, 0.3944, 0.5933], ["Ga", 0.3003, 0.5588, 0.9126], ["O", 0.7099, 0.6571, 0.6375], ["O", 0.7983, 0.3489, 0.8932], ["O", 0.7773, 0.4874, 0.5129], ["Ga", 0.8807, 0.0435, 0.7051], ["Nd", 0.008, 0.2327, 0.4882], ["O", 0.3078, 0.8817, 0.6848], ["O", 0.0396, 0.2789, 0.6365], ["O", 0.8667, 0.1415, 0.8254], ["Ga", 0.6674, 0.3991, 0.4815], ["O", 0.6146, 0.6461, 0.9931], ["Nd", 0.2031, 0.2305, 0.9149], ["O", 0.3776, 0.3687, 0.4295], ["Ga", 0.9925, 0.383, 0.6826], ["Ga", 0.4595, 0.9697, 0.7998], ["O", 0.1726, 0.483, 0.5897], ["Ga", 0.2341, 0.7825, 0.6467], ["Nd", 0.0765, 0.0427, 0.6018], ["O", 0.8257, 0.419, 0.6797], ["O", 0.2552, 0.1161, 0.6369], ["Nd", 0.0004, 0.2864, 0.7866], ["O", 0.5951, 0.1505, 0.61], ["O", 0.7739, 0.2908, 0.4551], ["O", 0.6277, 0.3064, 0.5282], ["O", 0.9325, 0.3097, 0.5547], ["O", 0.8675, 0.8717, 0.9842], ["O", 0.5071, 0.8785, 0.6142], ["O", 0.6602, 0.8581, 0.8858], ["Ga", 0.2203, 0.4686, 0.8282], ["O", 0.2203, 0.2126, 0.4603], ["O", 0.2237, 0.8669, 0.5973], ["Nd", 0.9956, 0.6733, 0.7992], ["O", 0.111, 0.1007, 0.5355], ["O", 0.7618, 0.0052, 0.6568], ["O", 0.0749, 0.4804, 0.8024], ["O", 0.6241, 0.1211, 0.4289], ["O", 0.0647, 0.2761, 0.7182], ["O", 0.2919, 0.337, 0.8005], ["Nd", 0.6895, 0.2374, 0.6702], ["Nd", 0.1618, 0.942, 0.7416], ["O", 0.1294, 0.6211, 0.4321], ["O", 0.6187, 0.7303, 0.7268], ["Nd", 0.0525, 0.6988, 0.5733], ["O", 0.7161, 0.0358, 0.953], ["O", 0.1624, 0.7181, 0.742], ["O", 0.9095, 0.6278, 0.727], ["O", 0.5965, 0.3329, 0.7217], ["O", 0.79, 0.7452, 0.7992], ["O", 0.2988, 0.0268, 0.948], ["O", 0.8578, 0.8897, 0.7276], ["O", 0.3607, 0.3635, 0.9858], ["Nd", 0.4938, 0.7473, 0.4838], ["Ga", 0.0233, 0.0649, 0.8381], ["O", 0.0721, 0.7437, 0.6582], ["Nd", 0.0631, 0.7951, 0.9], ["Nd", 0.9399, 0.4848, 0.9177], ["Ga", 0.6673, 0.8002, 0.8343], ["O", 0.4826, 0.5296, 0.7587], ["O", 0.4725, 0.9533, 0.4603], ["Nd", 0.469, 0.2516, 0.5713], ["Nd", 0.5118, 0.0154, 0.914], ["Ga", 0.3576, 0.0434, 0.6763], ["O", 0.7118, 0.723, 0.4603], ["Ga", 0.7712, 0.3692, 0.555], ["O", 0.1322, 0.1388, 0.9847], ["O", 0.8062, 0.3834, 0.7823], ["O", 0.4011, 0.7671, 0.5455]]}, "definitions": "The barrier for holes is the channel's valence edge less the insulator's, and that for electrons is the insulator's conduction edge less the channel's. By our own rule, the glass's valence edge passes over one filled level for every 20 anions, which in oxides usually puts it 0.2 to 0.7 eV under the highest, and with nitrogen can put it further. Its conduction edge passes over up to as many empty levels that are spread over fewer than ten atoms.", "run_times": ["r²SCAN and HSE06 on the channel's crystal in our DFT code (8 atoms): 26 s on 16 vCPUs (Intel Xeon).", "melt, quench and vibrations of the glass with PET-MAD, 6 runs (105 atoms): 993 to 2,172 s each on 4 vCPUs (AMD EPYC, Intel Xeon).", "r²SCAN relaxation of the glass in our DFT code, 6 runs (105 atoms): 308 to 794 s each on 16 vCPUs (AMD EPYC, Intel Xeon).", "levels of the glass in our DFT code, once with HSE06 and twice with dielectric-dependent PBE0, 6 runs (105 atoms): 303 to 572 s each on 16 vCPUs (AMD EPYC, Intel Xeon).", "melt and quench of the insulator on the channel with PET-MAD, 10 runs (219 atoms): 493 to 1,803 s each on 16 vCPUs (AMD EPYC, Intel Xeon).", "r²SCAN relaxation of the stack in our DFT code, 10 runs (219 atoms): 179 to 443 s each on 16 vCPUs (Intel Xeon)."]}